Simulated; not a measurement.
{"fragment": "Ir(EtCp)(cod)", "formula": "IrC15H21", "covered_by": "NH*, 14 in the cell, or 7.7 a nm²", "abbreviations": {"EtCp": "ethylcyclopentadienyl, C7H9", "cod": "1,5-cyclooctadiene, C8H12"}, "face": "Ir(211)", "about": "Part of a network of reactions for the thermal atomic layer deposition of Ir on itself. The slab was cut from the crystal at rev-vdW-DF2's lattice (a = 3.859 Å), and is 8.5 Å thick, with its lowest 50% of atoms held. It has (111) terraces three atoms wide, between (100) steps. In rev-vdW-DF2's tests of this slab with Cl, CO and an adatom, a finer k-mesh than the energies' moved an energy of adsorption by up to 0.008 eV (0.4%), a wider cell (where the site was the same) by 0.009 eV (0.5%), and more held layers by 0.02 eV (1.2%), where the percentages are of those energies' mean size.", "method": "Plane-wave PAW DFT in our DFT code. rev-vdW-DF2 made the structures and vibrations, from starts that learned potentials proposed, and r²SCAN+rVV10, optB88-vdW and RPBE are single points on those structures. optB88-vdW is close kin to rev-vdW-DF2, so their agreement shows little. RPBE has no dispersion, so it binds large fragments too weakly, to the slab and to each other. A star marks what is adsorbed. Energies are electronic, with no zero-point energy unless they say so. PET-MAD ran with D3 dispersion. The slab is Ir120, with its lowest 60 atoms held, in a cell of 1.82 nm² by 30 Å, with a dipole correction. Its k-mesh is 2×2 shifted for structures and 2×2 shifted for energies, which are extrapolated from a Gaussian smearing of 0.2 eV. Each energy had a search for lower electronic states. rev-vdW-DF2's also tested for a magnet, and the other methods have spin only where it found one. In a bond or a structure the slab's atoms are marked (s) and the layer's (l), and z is from the slab's highest atom under the layer alone. Atoms count as bonded within 1.22 times the sum of their covalent radii plus 0.1 Å, and hollows of different stacking aren't told apart. Wavenumbers are with the slab held still, so by the reduced mass the stretch of a bond to one of its atoms is too low, by up to about half where that atom is much the lighter. The layer is held still too, so the stretch of a heavy atom's bond to one of its light atoms can be several times too low. The layer's copies are spectators, and whatever the equation names is added to them. Every structure has that same count, which stay whole on the slab but are arranged anew, and its energy is taken against the layer alone, as its own search arranged it, which needn't be the lowest way. What is added can squeeze the spectators into the rest of a small cell, which can cost more than on a wide face at this coverage. Only a metal atom that is added, bare or in a complex, may bond to spectators, and not if one of its ligands is their like. Any other bond to one counts as another species, and so as another step. Whether such a layer would form, or last at a process's temperature, isn't tested here.", "the_layer_alone_in_rev-vdW-DF2": {"copies_by_their_bonds": {"N to 2 Ir": 7, "N to 3 Ir": 7}}, "known_errors": ["Against 9 binding energies of H, O and small molecules on Ru, Rh and Ir, derived from measurements, the mean absolute error was 0.33 eV (29% of the mean size) in rev-vdW-DF2, 0.49 (43%) in r²SCAN+rVV10, 0.33 (29%) in optB88-vdW and 0.29 (25%) in RPBE. In rev-vdW-DF2, all of them were too strong. RPBE's error is mostly that of NH₃ and two alkanes, which it binds too weakly or not at all. In rev-vdW-DF2, 7 differences between them of over 0.2 eV (0.61 on average) were 25% off, and 100% had the right sign. So rev-vdW-DF2 missed our pass mark (0.2 eV and 25%, with differences under 50% off and 85% right in sign). Trends between faces are barely tested. No measured case had a halogen, a precursor or a large ligand, or was on Mo or a compound.", "In all 26 whole reactions that were checked against tabulated enthalpies (of metal halides, carbonyls and RuO₄), all four methods put the way from the gaseous precursor to the film too far uphill, by a mean 1.6 to 1.9 eV a molecule (47% to 57% of the mean size). Their spread doesn't show this error, and how it's shared among the steps is unknown.", "That check is of clean faces. Among spectators only two values were checked, water's binding among O on Ru and CO's barrier to burning among O on Rh (with 0.44 of a layer, against the measured 0.5), and the mean absolute error was 0.18 eV (20% of the mean size) in rev-vdW-DF2, 0.33 (37%) in r²SCAN+rVV10, 0.18 (21%) in optB88-vdW and 0.27 (30%) in RPBE. These are too few for a pass.", "A lower arrangement may exist. A fragment that is no step's reactant has seldom had such a start.", "Of 161 random states and tops on covered faces, a search twice as long from another seed found one lower by over 0.1 eV for 29 (18%), by 1.12 eV at most, and only a higher one for 25. It found one for 1 of the 2 that had none.", "In 14 random cases with no spin in the narrower cells, VASP's r²SCAN+rVV10 gave the saddles' heights over their two ends within 0.008 eV of this program's on average (1.0% of their mean size), and 0.04 eV at worst."], "search": "The learned potential PET-MAD relaxed 56 starts, and then 32 changes to the lowest. The starts brought the free molecule down onto the layer or into a hole in it, or took its poses from the clean face, so a lower form may lie behind a barrier. One more had DFT's state on the clean face, held while the spectators settled. Some were set aside, as two spectators came within bonding distance (8 starts). Another learned potential relaxed the lowest again. DFT relaxed 5 of the proposed structures.", "reaction": "Ir(EtCp)(cod)(g) → Ir(EtCp)(cod)*", "its_energy_eV": {"covered": {"rev-vdW-DF2": -1.07, "r²SCAN+rVV10": -1.34, "optB88-vdW": -1.33, "RPBE": 0.58, "range": "1.92 eV, 178% of their mean size (0.27 eV without RPBE)", "signs": "differ, but only by RPBE's"}, "clean": {"rev-vdW-DF2": -4.35, "r²SCAN+rVV10": -5.14, "optB88-vdW": -4.16, "RPBE": -0.61}}, "rise_from_the_clean_face_eV": {"rev-vdW-DF2": 3.28, "r²SCAN+rVV10": 3.8, "optB88-vdW": 2.82, "RPBE": 1.19, "range": "2.61 eV, 94% of their mean size (0.98 eV without RPBE)", "signs": "agree"}, "in_rev-vdW-DF2": {"bonded": "it lies clear of the slab", "bonded_on_the_clean_face": "Ir to 5 Ir; C to 1 Ir (×5)", "bonds_to_the_slab_Å": "none, and the nearest contact is 2.93 Å", "own_bonds_Å": {"C2–C6": 1.53, "Ir1–C9": 2.3, "C6–C9": 1.5, "Ir1–C10": 2.3, "C9–C10": 1.44, "Ir1–C12": 2.26, "C10–C12": 1.42, "Ir1–C14": 2.19, "C12–C14": 1.44, "Ir1–C16": 2.26, "C9–C16": 1.43, "C14–C16": 1.44, "Ir1–C18": 2.12, "Ir1–C20": 2.11, "C18–C20": 1.45, "C20–C22": 1.52, "C22–C25": 1.54, "Ir1–C28": 2.13, "C25–C28": 1.53, "Ir1–C30": 2.12, "C28–C30": 1.44, "C30–C32": 1.52, "C18–C35": 1.53, "C32–C35": 1.54}, "bader_charge_e": -0.04, "bader_charges_e": {"Ir1": 0.53, "C2": 0.03, "C6": 0.07, "C9": -0.09, "C10": -0.12, "C12": -0.11, "C14": -0.13, "C16": -0.11, "C18": -0.09, "C20": -0.08, "C22": 0.05, "C25": 0.04, "C28": -0.11, "C30": -0.1, "C32": 0.06, "C35": 0.06}, "work_function_eV": {"the_layer_alone": 3.64, "with_it": 3.79}, "wavenumbers_cm-1": "20 33 36 38 47 52 61 86 101 113 150 169 180 227 240 256 274 307 318 334 359 396 415 421 489 506 533 578 583 608 623 686 696 759 775 779 794 802 818 825 831 848 870 882 884 888 907 955 967 973 988 995 998 1004 1023 1036 1044 1058 1060 1072 1139 1151 1160 1185 1191 1212 1218 1225 1252 1277 1281 1304 1305 1312 1335 1336 1341 1351 1361 1384 1389 1406 1414 1426 1430 1437 1443 1453 1460 1461 2873 2875 2900 2917 2940 2941 2942 2946 2951 2958 2961 2970 2977 3004 3004 3011 3013 3085 3116 3147 3151", "to_the_nearest_spectators_Å": ["H29–H(l) 2.17", "H31–H(l) 2.22", "H13–N(l) 2.55"], "structure_Å": "Ir1 0.00 0.00 4.19; C2 2.90 -2.67 4.96; H3 3.92 -3.02 4.75; H4 2.48 -3.33 5.73; H5 2.96 -1.66 5.38; C6 2.06 -2.69 3.68; H7 2.01 -3.73 3.29; H8 2.55 -2.12 2.88; C9 0.66 -2.18 3.85; C10 -0.19 -1.79 2.75; H11 0.10 -1.78 1.70; C12 -1.47 -1.44 3.27; H13 -2.31 -1.09 2.69; C14 -1.42 -1.59 4.71; H15 -2.24 -1.43 5.40; C16 -0.11 -2.09 5.06; H17 0.23 -2.35 6.06; C18 -0.39 1.45 5.69; H19 -0.92 1.00 6.53; C20 -1.18 1.72 4.51; H21 -2.25 1.46 4.58; C22 -0.90 2.85 3.54; H23 -1.54 2.71 2.66; H24 -1.18 3.83 3.98; C25 0.57 2.85 3.08; H26 0.63 3.22 2.04; H27 1.18 3.54 3.68; C28 1.16 1.44 3.13; H29 1.49 1.06 2.16; C30 1.89 0.94 4.27; H31 2.70 0.23 4.05; C32 2.12 1.74 5.54; H33 2.87 2.54 5.38; H34 2.56 1.06 6.29; C35 0.81 2.32 6.09; H36 0.86 2.39 7.18; H37 0.65 3.35 5.72; H(l) -0.33 0.60 1.07; H(l) 3.87 -0.03 2.18; N(l) -4.07 -1.62 0.91"}, "notes": ["Ir(EtCp)(cod)* is bound differently on the clean face (Ir to 5 Ir; C to 1 Ir (×5)), so the two faces' values are of unlike states."], "doubts": ["Some of these results are doubtful; see the notes after them."], "notes_on_the_results": {"doubts": ["In rev-vdW-DF2 1 of 5 starts of Ir(EtCp)(cod)* didn't stay as they were. The lowest of those bonded to a spectator, or changed or pushed off one, 0.13 eV above the given state.", "Ir(EtCp)(cod)* on the clean face has a ring that lies on the slab, and holds its Ir by only one carbon, so it's well on the way to splitting."]}, "run_times": ["a search for a fragment's layers with the learned potential PET-MAD (200 atoms): 4,865 s on 16 vCPUs (AMD EPYC).", "anneals by molecular dynamics, and relaxations with a learned potential, and not DFT (148 atoms): 34 s on one shared H100.", "relaxations with a learned potential, and not DFT, 2 runs (148 to 185 atoms): 1 to 3 s each on one shared H100.", "rev-vdW-DF2 relaxation of a slab in our DFT code, 9 runs (148 to 185 atoms): 391 to 5,053 s each on 16 vCPUs (AMD EPYC, Intel Xeon).", "rev-vdW-DF2 single point on a slab in our DFT code, with a search for lower electronic states, 4 runs (148 to 185 atoms): 142 to 1,457 s each on 16 vCPUs (Intel Xeon).", "a search for a fragment's poses with the learned potential PET-MAD (157 atoms): 911 s on 16 vCPUs (AMD EPYC).", "a search for a fragment's poses among spectators with the learned potential PET-MAD (185 atoms): 1,502 s on 16 vCPUs (Intel Xeon).", "a search for spectators' places around a held fragment with the learned potential PET-MAD (185 atoms): 399 s on 16 vCPUs (Intel Xeon).", "r²SCAN+rVV10 single point on a slab in our DFT code, with a search for lower electronic states, 2 runs (148 to 185 atoms): 290 to 370 s each on 16 vCPUs (AMD EPYC).", "optB88-vdW single point on a slab in our DFT code, with a search for lower electronic states, 2 runs (148 to 185 atoms): 115 to 159 s each on 16 vCPUs (AMD EPYC, Intel Xeon).", "RPBE single point on a slab in our DFT code, with a search for lower electronic states, 2 runs (148 to 185 atoms): 105 to 118 s each on 16 vCPUs (AMD EPYC, Intel Xeon).", "rev-vdW-DF2 force constants of an adsorbate by finite differences in our DFT code, 7 runs (185 atoms): 1,633 to 4,023 s each on 16 vCPUs (AMD EPYC, Intel Xeon)."]}